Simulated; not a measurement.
{"property": "hyperfine couplings of a paramagnetic defect, as ESR and ENDOR would see them", "host": "α-Al₂O₃", "formula": "Al2O3", "defect": "Au on a site of Al", "symbol": "Au_Al", "charge": -1, "spin_S": "1/2", "method": "Every coupling is calculated by DFT, and not measured, in the plane-wave PAW program VASP 6.6.1 (a patched build), with the tensors as in Szász, Hornos, Marsman and Gali (Phys. Rev. B 88, 075202). Each is under its method's name: the screened hybrid HSE06; DD-PBE0, an unscreened hybrid with a share of 1/ε∞ = 0.322 of exact exchange (with ε∞ from r²SCAN in our DFT code); the meta-GGA r²SCAN; or the GGA PBEsol. With less exact exchange a trapped carrier tends to spread further. The cell has 190 sites, on r²SCAN's lattice from our DFT code, with the Γ point alone, a cutoff of 400 eV and the PAW files Al_GW, Au and O. The starting structure and the spin came from an earlier search over sites, shapes and spins, in r²SCAN and HSE06 in our DFT code. HSE06 relaxed it at that spin, aiming at forces under 0.05 eV/Å. Each method was then made self-consistent at that one structure and spin, from HSE06's orbitals. The contact term includes VASP's perturbative term for the core's polarisation at Au and O, which VASP finds with a GGA's potential in every method. It leaves out the frozen core's polarisation at Al. No quadrupole coupling is given for Au, as the field gradient there depends too much on the PAW file or on spin–orbit coupling. The calculation is scalar-relativistic, with no spin–orbit coupling, and so has no g shift and no orbital term. It has no vibrations either. Nuclear spins, moments and abundances are from EasySpin's table, after Stone (IAEA INDC(NDS)-0658 and 0650).", "lab_check": "For transition-metal guests' own nuclei, the method missed its check against 28 measured couplings: HSE06's median error in a coupling's size was 39%, with 8 within 30%. DD-PBE0's was 39%, r²SCAN's 51% and PBEsol's 48%. Even the 16 d³ and d⁵ ions of V to Fe, which have little orbital moment, were all too small in size in HSE06, by 30 to 57%. The 5 d⁷ and d⁸ ions of Co, Ni and Cu, whose orbital term is left out, were all too large, by 15 to 216%. For nuclei other than transition-metal guests' own, the method passed its check against 73 measured couplings of 45 centres: HSE06's median error in a coupling's size was 7%, with 65 within 30%. DD-PBE0's was 7%, r²SCAN's 10% and PBEsol's 19%. HSE06's median error in 16 measured quadrupole couplings' sizes was 8%, and 58 of 71 centres had the point group of their source's model. Signs weren't checked, and many of the measured values were read from abstracts or from others' tables. Another 8 measured centres have no finished calculation.", "known_error": "In tests in HSE06 on a few centres, the largest coupling of the atom with the most spin changed by up to 7% in a cell twice as large (5 centres, in SiC, AlN, Si₃N₄ and HfO₂), by up to 3% with a higher cutoff and finer grids (9 centres), and by under 1% when relaxed further (10). In the first two of those tests, weaker couplings changed by up to 11% and 6%. All of those were at the Γ point. For five more centres in smaller cells of InGaZnO₄, In₂O₃ and ZnO, three of them at a mean-value point, the higher cutoff and finer grids changed none by over 4%. In narrower gaps the spin reaches further, and the errors are larger: for Se⁺ in Si, in PBEsol, 512 sites on a mesh changed the nearest Si's coupling by about 20%, and a weaker one by over a factor of two. Each PAW file was tested on a few small radicals or free ions, against all-electron X2C in PySCF in the same functional, with the coupling's operator by our own code. Each isotope below has VASP's error in a for the worst test with s-like spin, and for the worst with pure p or d spin, whose a comes from polarisation alone, where there was such a test. Those errors are percentages of the all-electron HSE06 value, and a positive one lies on the side away from zero. With p or d spin, much of r²SCAN's and PBEsol's difference from HSE06 in a is this error in the core's treatment, so b and the atoms' spins compare the functionals more fairly. The field gradients weren't tested in that way. Quadrupole couplings of B, Zn, Ga, Ge and In may be somewhat off. Searching 47 defects again, with three times the random moves, found a state that was over 0.1 eV lower at 5 of their 154 stable charges (3%), all in oxides.", "definitions": "Couplings are for H = S·A·I, with the state's whole spin S, and include the sign of the isotope's magnetic moment. The isotropic part a is the contact term. The axial part b is half of the dipolar principal value of largest size, so an axial tensor has a + 2b along its axis and a − b across it. At g = 2, 28.0 MHz splits a line by 1 mT. Vzz is the electric field gradient's principal value of largest size, and η is |Vxx − Vyy|/|Vzz|. In the methods other than HSE06, b and Vzz are from the principal values whose axes lie nearest to HSE06's. An atom's spin is the net spin, in electrons, of all the space that is nearer to it than to any other atom, so a vacancy's is shared among its neighbours. The parts by angular momentum are those within its PAW sphere, which misses much of a diffuse orbital and can take in some of a neighbour's. Places are in Å from the defect's middle. They and the axes are in the Cartesian frame of the primitive cell below. A small v is a vacancy.", "notes": ["Spin lies in the d shell of Au. Except in high-spin d⁵ and octahedral d³, the missing orbital term can change its couplings by up to a factor of three, or even their sign.", "The quadrupole coupling of Al may be somewhat too small, through its PAW file."], "structure_in_HSE06": {"in_words": "One Au lies on a 6-fold site of Al, with 6 O at 2.05 to 2.42 Å.", "atoms_as_element_x_y_z_spin": ["Au 0.00 0.00 0.00 0.57", "O -1.93 -0.11 0.67 0.11", "O 0.84 1.75 0.66 0.11", "O 1.13 -1.70 0.66 -0.01", "O 1.55 -0.03 -1.65 0.10", "O -0.83 -1.31 -1.67 0.09", "O -0.75 1.44 -1.79 -0.01"]}, "spin_on_all_atoms_by_element": {"HSE06": {"Al": 0.0, "Au": 0.57, "O": 0.43}, "DD-PBE0": {"Al": 0.0, "Au": 0.59, "O": 0.41}, "r²SCAN": {"Al": 0.0, "Au": 0.54, "O": 0.46}, "PBEsol": {"Al": 0.0, "Au": 0.51, "O": 0.49}}, "isotopes": {"¹⁹⁷Au": {"I": "3/2", "γ/2π_MHz/T": 0.741, "Q_barn": 0.547, "natural_abundance_percent": 100.0, "tests_on_radicals": {"with pure d spin": {"all_electron_a_in_HSE06_MHz": -179, "VASP's_error_percent": {"HSE06": -9, "PBEsol": 14}}, "with s-like spin": {"all_electron_a_in_HSE06_MHz": 2786, "VASP's_error_percent": {"HSE06": 5, "r²SCAN": 8, "PBEsol": 12}}, "VASP's_error_in_b_in_HSE06_percent": 25}}, "¹⁷O": {"I": "5/2", "γ/2π_MHz/T": -5.774, "Q_barn": -0.0256, "natural_abundance_percent": 0.038, "tests_on_radicals": {"with s-like spin": {"all_electron_a_in_HSE06_MHz": -275, "VASP's_error_percent": {"HSE06": 3, "r²SCAN": 15, "PBEsol": 6}}, "with pure p spin": {"all_electron_a_in_HSE06_MHz": -58.8, "VASP's_error_percent": {"HSE06": 5, "r²SCAN": 69, "PBEsol": 19}}, "VASP's_error_in_b_in_HSE06_percent": 2}}, "²⁷Al": {"I": "5/2", "γ/2π_MHz/T": 11.103, "Q_barn": 0.1466, "natural_abundance_percent": 100.0, "tests_on_radicals": {"with s-like spin": {"all_electron_a_in_HSE06_MHz": 640, "VASP's_error_percent": {"HSE06": -1, "r²SCAN": -5, "PBEsol": 0}}, "with pure p spin": {"all_electron_a_in_HSE06_MHz": -118, "VASP's_error_percent": {"HSE06": 4, "r²SCAN": 11, "PBEsol": -4}}, "VASP's_error_in_b_in_HSE06_percent": 0}}}, "about_the_shells": "No symmetry was imposed on the runs. The approximate point group has those of the crystal's operations that keep the nearby atoms within 0.07 Å (0.2 Å in a flexible network, if its bonds match), and the main spins and their couplings within 15%, in HSE06 or on a mesh if one was run. Spins and tensors are averaged over it, since the supercell and its k-point often have less symmetry than the defect. Where they split like nuclei by more than that, the group found is too low. A shell is the nuclei of one element that lie about as far from the defect's middle and whose principal values match within about 5% of the largest, by symmetry or by chance. Its values are their mean, and its place, neighbours and axis are those of one of them. Only the defect's own atoms, those with the most spin and the most strongly coupled are given, and none that lies nearly as close to the defect's image in the next cell. The values are for one frozen structure, whose spin can be gathered on fewer atoms than ESR finds. A real centre that hops or tunnels between like distortions shows their average, and one on another of the host's sites may differ.", "approximate_point_group": "C1", "shells": [{"nucleus": "¹⁹⁷Au", "count": 1, "role": "the defect's own and the one with the most spin in HSE06", "place_Å": "0.00 0.00 0.00", "neighbours": "6 O at 2.05 to 2.42 Å", "spin_on_each_atom": {"HSE06": 0.572, "DD-PBE0": 0.593, "r²SCAN": 0.54, "PBEsol": 0.505}, "spin_in_its_sphere_in_HSE06": {"s": -0.011, "p": 0.002, "d": 0.574}, "isotropic_a_MHz": {"HSE06": -158, "DD-PBE0": -171, "r²SCAN": -144, "PBEsol": -101}, "core's_part_of_a_in_HSE06_MHz": -99.8, "axial_b_MHz": {"HSE06": -26.8, "DD-PBE0": -27.6, "r²SCAN": -25.3, "PBEsol": -24.0}, "principal_values_in_HSE06_MHz": [-212, -137, -126], "axis_of_b_in_HSE06": "0.42 -0.61 0.67"}, {"nucleus": "¹⁷O", "count": 1, "place_Å": "1.55 -0.03 -1.65", "from_the_nearest_atom_with_the_most_spin_Å": 2.26, "neighbours": "3 Al at 1.82 to 1.96 Å and 1 Au at 2.26 Å", "spin_on_each_atom": {"HSE06": 0.103, "DD-PBE0": 0.099, "r²SCAN": 0.109, "PBEsol": 0.115}, "spin_in_its_sphere_in_HSE06": {"s": 0.007, "p": 0.088}, "isotropic_a_MHz": {"HSE06": -54.5, "DD-PBE0": -56.1, "r²SCAN": -58.7, "PBEsol": -49.1}, "core's_part_of_a_in_HSE06_MHz": 14.3, "axial_b_MHz": {"HSE06": -18.0, "DD-PBE0": -17.5, "r²SCAN": -18.8, "PBEsol": -18.9}, "principal_values_in_HSE06_MHz": [-90.5, -36.6, -36.5], "axis_of_b_in_HSE06": "-0.56 0.16 0.82", "quadrupole_coupling_eQVzz/h_MHz": {"HSE06": 2.15, "DD-PBE0": 2.15, "r²SCAN": 2.02, "PBEsol": 2.05}, "η_in_HSE06": 0.79}, {"nucleus": "¹⁷O", "count": 1, "place_Å": "-1.93 -0.11 0.67", "from_the_nearest_atom_with_the_most_spin_Å": 2.05, "neighbours": "3 Al at 1.80 to 1.94 Å and 1 Au at 2.05 Å", "spin_on_each_atom": {"HSE06": 0.114, "DD-PBE0": 0.111, "r²SCAN": 0.12, "PBEsol": 0.119}, "spin_in_its_sphere_in_HSE06": {"s": 0.006, "p": 0.098}, "isotropic_a_MHz": {"HSE06": -48.0, "DD-PBE0": -50.8, "r²SCAN": -52.1, "PBEsol": -38.0}, "core's_part_of_a_in_HSE06_MHz": 16.6, "axial_b_MHz": {"HSE06": -20.8, "DD-PBE0": -20.5, "r²SCAN": -21.6, "PBEsol": -20.5}, "principal_values_in_HSE06_MHz": [-89.6, -27.4, -27.2], "axis_of_b_in_HSE06": "0.99 0.14 -0.10", "quadrupole_coupling_eQVzz/h_MHz": {"HSE06": 2.76, "DD-PBE0": 2.73, "r²SCAN": 2.72, "PBEsol": 2.74}, "η_in_HSE06": 0.96}, {"nucleus": "¹⁷O", "count": 1, "place_Å": "0.84 1.75 0.66", "from_the_nearest_atom_with_the_most_spin_Å": 2.05, "neighbours": "3 Al at 1.81 to 1.93 Å and 1 Au at 2.05 Å", "spin_on_each_atom": {"HSE06": 0.108, "DD-PBE0": 0.105, "r²SCAN": 0.114, "PBEsol": 0.113}, "spin_in_its_sphere_in_HSE06": {"s": 0.006, "p": 0.093}, "isotropic_a_MHz": {"HSE06": -44.4, "DD-PBE0": -47.2, "r²SCAN": -48.2, "PBEsol": -34.5}, "core's_part_of_a_in_HSE06_MHz": 15.7, "axial_b_MHz": {"HSE06": -19.7, "DD-PBE0": -19.5, "r²SCAN": -20.5, "PBEsol": -19.2}, "principal_values_in_HSE06_MHz": [-83.9, -24.9, -24.6], "axis_of_b_in_HSE06": "0.50 0.86 0.10", "quadrupole_coupling_eQVzz/h_MHz": {"HSE06": -2.66, "DD-PBE0": -2.6, "r²SCAN": -2.69, "PBEsol": -2.76}, "η_in_HSE06": 0.96}, {"nucleus": "¹⁷O", "count": 1, "place_Å": "-0.83 -1.31 -1.67", "from_the_nearest_atom_with_the_most_spin_Å": 2.28, "neighbours": "3 Al at 1.82 to 1.95 Å and 1 Au at 2.28 Å", "spin_on_each_atom": {"HSE06": 0.094, "DD-PBE0": 0.091, "r²SCAN": 0.1, "PBEsol": 0.105}, "spin_in_its_sphere_in_HSE06": {"s": 0.006, "p": 0.081}, "isotropic_a_MHz": {"HSE06": -48.6, "DD-PBE0": -50.3, "r²SCAN": -51.8, "PBEsol": -42.6}, "core's_part_of_a_in_HSE06_MHz": 13.3, "axial_b_MHz": {"HSE06": -16.6, "DD-PBE0": -16.2, "r²SCAN": -17.3, "PBEsol": -17.3}, "principal_values_in_HSE06_MHz": [-81.9, -32.0, -31.9], "axis_of_b_in_HSE06": "0.40 0.40 0.82", "quadrupole_coupling_eQVzz/h_MHz": {"HSE06": 2.01, "DD-PBE0": 2.03, "r²SCAN": 1.85, "PBEsol": 1.86}, "η_in_HSE06": 0.84}, {"nucleus": "¹⁷O", "count": 1, "place_Å": "1.13 -1.70 0.66", "from_the_nearest_atom_with_the_most_spin_Å": 2.15, "neighbours": "3 Al at 1.77 to 1.88 Å and 1 Au at 2.15 Å", "spin_on_each_atom": {"HSE06": -0.006, "DD-PBE0": -0.007, "r²SCAN": -0.006, "PBEsol": -0.002}, "spin_in_its_sphere_in_HSE06": {"s": -0.001, "p": -0.006}, "isotropic_a_MHz": {"HSE06": 6.54, "DD-PBE0": 7.21, "r²SCAN": 6.84, "PBEsol": 3.57}, "core's_part_of_a_in_HSE06_MHz": -0.93, "axial_b_MHz": {"HSE06": 1.05, "DD-PBE0": 1.12, "r²SCAN": 1.23, "PBEsol": 0.64}, "principal_values_in_HSE06_MHz": [8.65, 6.19, 4.78], "axis_of_b_in_HSE06": "-0.46 0.88 -0.11", "quadrupole_coupling_eQVzz/h_MHz": {"HSE06": 2.03, "DD-PBE0": 2.05, "r²SCAN": 1.98, "PBEsol": 1.87}, "η_in_HSE06": 0.72}, {"nucleus": "¹⁷O", "count": 1, "place_Å": "-0.75 1.44 -1.79", "from_the_nearest_atom_with_the_most_spin_Å": 2.42, "neighbours": "3 Al at 1.78 to 1.90 Å and 1 Au at 2.42 Å", "spin_on_each_atom": {"HSE06": -0.008, "DD-PBE0": -0.009, "r²SCAN": -0.009, "PBEsol": -0.006}, "spin_in_its_sphere_in_HSE06": {"s": -0.001, "p": -0.005}, "isotropic_a_MHz": {"HSE06": 6.95, "DD-PBE0": 7.53, "r²SCAN": 7.65, "PBEsol": 4.33}, "core's_part_of_a_in_HSE06_MHz": -0.86, "axial_b_MHz": {"HSE06": 0.58, "DD-PBE0": 0.63, "r²SCAN": 0.7, "PBEsol": 0.29}, "principal_values_in_HSE06_MHz": [8.11, 6.38, 6.35], "axis_of_b_in_HSE06": "0.14 -0.48 0.87", "quadrupole_coupling_eQVzz/h_MHz": {"HSE06": 3.25, "DD-PBE0": 3.28, "r²SCAN": 3.14, "PBEsol": 2.98}, "η_in_HSE06": 0.58}, {"nucleus": "²⁷Al", "count": 1, "place_Å": "-2.40 -1.36 -0.73", "from_the_nearest_atom_with_the_most_spin_Å": 2.86, "neighbours": "6 O at 1.84 to 2.01 Å", "spin_on_each_atom": {"HSE06": -0.002, "DD-PBE0": -0.003, "r²SCAN": -0.002, "PBEsol": -0.001}, "spin_in_its_sphere_in_HSE06": {"s": -0.001, "p": -0.001, "d": -0.001}, "isotropic_a_MHz": {"HSE06": -6.0, "DD-PBE0": -6.08, "r²SCAN": -6.57, "PBEsol": -5.9}, "axial_b_MHz": {"HSE06": 0.5, "DD-PBE0": 0.51, "r²SCAN": 0.49, "PBEsol": 0.48}, "principal_values_in_HSE06_MHz": [-6.79, -6.22, -4.99], "axis_of_b_in_HSE06": "0.84 0.47 0.28", "quadrupole_coupling_eQVzz/h_MHz": {"HSE06": 1.82, "DD-PBE0": 1.85, "r²SCAN": 1.72, "PBEsol": 1.7}, "η_in_HSE06": 0.83}], "agreement_between_methods": {"about": "Each is against HSE06. The overlap is 1 − Σ|s − s′|/Σ(|s| + |s′|) over all atoms, and is 1 where their spins are the same. The counts and the mean are over the shells above that have a principal value of 5 MHz or more in HSE06, and the mean is of the changes' sizes, in the principal value whose axis lies nearest to that of HSE06's largest.", "DD-PBE0": {"overlap_of_the_atoms'_spins": 0.98, "shells_with_the_same_sign_of_a": "8 of 8", "same_strongest_shell": true, "mean_change_in_the_largest_principal_value_percent": 4}, "r²SCAN": {"overlap_of_the_atoms'_spins": 0.97, "shells_with_the_same_sign_of_a": "8 of 8", "same_strongest_shell": true, "mean_change_in_the_largest_principal_value_percent": 8}, "PBEsol": {"overlap_of_the_atoms'_spins": 0.94, "shells_with_the_same_sign_of_a": "8 of 8", "same_strongest_shell": true, "mean_change_in_the_largest_principal_value_percent": 19}}, "host_crystal": {"space_group": "R-3c", "primitive_cell_Å": ["-4.7596 0.0000 0.0000", "2.3798 -4.1219 0.0000", "-2.3798 1.3740 4.3321"], "supercell_matrix": [[-2, -3, -1], [0, 2, -1], [3, 0, -1]], "nearest_image_Å": 12.7}, "run_times": ["a rough start in PBEsol or PBEsol+U, an HSE06 relaxation, and the couplings in HSE06 and then in the three other methods, in VASP (190 atoms): 3,154 s on 16 vCPUs (Intel Xeon)."]}